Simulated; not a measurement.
{"formula": "KFeH4P4O14", "space_group": "P-1", "property": "band gap", "method": {"name": "HSE06, without phonons or spin–orbit coupling", "program": "dft", "known_error": "In our tests on 44 magnetic insulators of 3d metals, HSE06 missed the measured gap, mostly an edge of absorption, by 0.7 eV on average, and was usually too wide."}, "notes": ["Whether the gap is direct is judged in the zone of the magnetic cell, which is twice as large as the crystal's primitive cell and folds its bands.", "Excitations within a partly filled d shell can absorb light far below this gap.", "The remaining notes are on the crystal's structure and ground state.", "r²SCAN+U+rVV10 can choose the wrong magnetic order, or give one to a crystal that really has none."], "values": {"band_gap_eV": 4.39, "gap_type": "indirect, but nearly direct", "least_direct_gap_eV": 4.41, "sizes_of_the_largest_moments_within_atomic_spheres_μB": {"Fe": 4.12}}, "structure": {"cell": {"a": 4.953, "b": 7.377, "c": 7.704, "alpha": 82.73, "beta": 83.56, "gamma": 75.21}, "sites": [["K", "1a", 0, 0, 0], ["Fe", "1c", 0, 0.5, 0], ["H", "2i", 0.115, 0.7897, 0.4205], ["H", "2i", 0.3096, -0.0082, 0.6147], ["P", "2i", 0.3192, 0.2332, 0.32], ["P", "2i", 0.4184, 0.611, 0.2371], ["O", "2i", 0.1762, 0.2657, 0.1518], ["O", "2i", 0.1711, 0.1566, 0.482], ["O", "2i", 0.2596, 0.6361, 0.0751], ["O", "2i", 0.2716, 0.4096, 0.7992], ["O", "2i", 0.3016, 0.7797, 0.3474], ["O", "2i", 0.3578, 0.433, 0.3613], ["O", "2i", 0.3799, 0.8939, 0.7147]], "relaxed_in": "r²SCAN+U+rVV10 (U = 2.5 eV on Fe)", "starting_structure": "a calculated one from the Open Quantum Materials Database"}, "ground_state": {"method": "r²SCAN+U+rVV10", "program": "dft", "energy_above_hull_meV_per_atom": 0, "band_gap_eV": 3.24, "magnetic_order": "antiferromagnetic"}, "run_times": {"this_property": ["HSE06 single point with band energies (48 atoms, 12 k-points, bands at 6 k-points, spin-polarised): 63 s on 16 vCPUs (AMD EPYC)."]}}